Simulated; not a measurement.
{"material": "bilayer Na₂Pt(OH)₆", "family": "bilayers of layered halides, oxides and other crystals", "design": {"layer": "Na2Pt(OH)6"}, "joint": "bilayer Na₂Pt(OH)₆", "method": "Two layers in vacuum, at 0 K, with their atoms and lattice relaxed in r²SCAN+rVV10 (PAW, 500 eV, and 700 eV for the lattice). They are also pressed up to 1.2 Å closer and relaxed again, and the lower minimum is kept. Stiffnesses are those between the layers' centres of mass, with each plane of atoms free to move as a whole, and that for shear is the mean of two directions. The parted layers keep the joint's lattice. Where a crystal has two unlike gaps that alternate, only one is calculated. Band gaps are found on a k-mesh, where any spin–orbit shift is r²SCAN's, and any shift to HSE06 is interpolated from a mesh that may be coarser. Energies and forces have no spin–orbit coupling or dipole correction. No other stacking, magnetic order or charge-density wave is sought.", "check_against_measurements": {"summary": "The gap was compared with those of 43 bulk crystals (Crystallography Open Database), 36 of them with halogens outermost. On the 40 that gave a value it was 0.02 Å too wide on average, and 0.11 Å off in a change between two of them, against 1.0 Å for predicting none. Only three had gaps under 2 Å, which came out about 0.16 Å too narrow, and without them the error is 0.09 Å against 0.46. All but one had at most 8 atoms in a layer's cell, as only half of the list does. The comparison leaves out hydroxides, which are unchecked, and five layers with pnictogens outermost that had been compared earlier, one of which was 1.1 Å wider than its bulk crystal. The stiffnesses were compared with 13 crystals' each, nearly all from a bulk crystal's elastic constants or vibrations, which needn't be a bilayer's. A change in the shear stiffness was off by a factor of 2.3, against 2.7 for predicting none, and one in the normal stiffness by a factor of 2.6, which is no better than predicting none. Without that same pnictogen the factors are 1.5 and 1.9. The work of separation is unchecked.", "properties": {"gap between the layers": {"bar": "met", "least_change_taken_as_resolved": "0.35 Å"}}, "failed": {"normal stiffness": "an error in a change of 0.96 in the logarithm, against a bar of 0.25 and 0.88 for predicting no change"}}, "start": "The layers began as they lie in a measured crystal, of space group 147 (the Crystallography Open Database's entry 1524013; Bandel et al., Zeitschrift für anorganische und allgemeine Chemie 453, 5, 1979). Their gap began at 0.91 Å. Once relaxed, they were pressed 1.2 Å closer and relaxed again, which led to the same energy, within 0.002 J/m².", "spins": "The calculation has no spin polarisation.", "k_mesh": [11, 11], "values": {"normal_stiffness_GPa_per_nm": 168.9, "breathing_mode_per_cm": 68.6, "breathing_mode_share_of_rigid_motion": 0.99, "shear_stiffness_GPa_per_nm": 163.0, "shear_modes_per_cm": [67.3, 67.3], "gap_between_outermost_nuclei_angstrom": 0.874, "nearest_atoms": "H–H", "nearest_distance_angstrom": 1.89, "work_of_separation_J_per_m2": 0.56, "rigid_pull_angstrom_and_J_per_m2": [[-0.358, 0.2001], [-0.178, 0.0393], [0.002, 0.0], [0.182, 0.026], [0.362, 0.0829], [0.542, 0.1508], [0.722, 0.2195], [0.902, 0.2831], [1.082, 0.3392]], "one_layer_as_it_lies_in_the_joint": {"method": "HSE06 plus r²SCAN's spin–orbit shift", "band_gap_eV": 4.78}, "bilayer": {"method": "HSE06 plus r²SCAN's spin–orbit shift", "band_gap_eV": 4.69}}, "structure_before_relaxing": {"lattice_angstrom": [[5.831, 0.0, 0.0], [-2.9155, 5.0498, 0.0], [0.0, 0.0, 22.68]], "symbols": ["Na", "Na", "Pt", "O", "O", "O", "O", "O", "O", "H", "H", "H", "H", "H", "H", "Na", "Na", "Pt", "O", "O", "O", "O", "O", "O", "H", "H", "H", "H", "H", "H"], "positions_angstrom": [[0.0, 3.367, 8.962], [2.916, 1.683, 8.962], [0.0, 0.0, 8.962], [1.985, 3.671, 10.18], [-1.257, 4.934, 10.18], [-0.729, 1.495, 10.18], [3.644, 3.555, 7.745], [0.93, 1.379, 7.745], [4.172, 0.116, 7.745], [1.472, 4.055, 10.884], [-1.332, 4.297, 10.884], [-0.14, 1.747, 10.884], [3.055, 3.303, 7.041], [1.443, 0.995, 7.041], [4.248, 0.752, 7.041], [0.0, 3.367, 13.718], [2.916, 1.683, 13.718], [0.0, 0.0, 13.718], [1.985, 3.671, 14.935], [-1.257, 4.934, 14.935], [-0.729, 1.495, 14.935], [3.644, 3.555, 12.5], [0.93, 1.379, 12.5], [4.172, 0.116, 12.5], [1.472, 4.055, 15.639], [-1.332, 4.297, 15.639], [-0.14, 1.747, 15.639], [3.055, 3.303, 11.796], [1.443, 0.995, 11.796], [4.248, 0.752, 11.796]], "layer": [0, 0, 0, 0, 0, 0, 0, 0, 0, 0, 0, 0, 0, 0, 0, 1, 1, 1, 1, 1, 1, 1, 1, 1, 1, 1, 1, 1, 1, 1]}, "structure": {"lattice_angstrom": [[5.7132, 0.0, 0.0], [-2.8566, 4.9478, 0.0], [0.0, 0.0, 22.68]], "symbols": ["Na", "Na", "Pt", "O", "O", "O", "O", "O", "O", "H", "H", "H", "H", "H", "H", "Na", "Na", "Pt", "O", "O", "O", "O", "O", "O", "H", "H", "H", "H", "H", "H"], "positions_angstrom": [[0.0, 3.299, 8.698], [2.857, 1.649, 9.304], [0.0, 0.0, 9.072], [1.902, 3.556, 10.185], [-1.174, 4.818, 10.185], [-0.729, 1.523, 10.185], [3.554, 3.469, 7.901], [0.932, 1.344, 7.901], [4.084, 0.135, 7.901], [1.446, 4.035, 10.902], [-1.361, 4.182, 10.902], [-0.085, 1.678, 10.902], [2.885, 3.397, 7.21], [1.329, 0.8, 7.21], [4.356, 0.751, 7.21], [0.0, 3.299, 13.374], [2.857, 1.649, 13.98], [0.0, 0.0, 13.606], [1.925, 3.604, 14.777], [-1.227, 4.813, 14.777], [-0.698, 1.479, 14.777], [3.585, 3.425, 12.493], [0.954, 1.392, 12.493], [4.03, 0.13, 12.493], [1.528, 4.148, 15.468], [-1.5, 4.197, 15.468], [-0.028, 1.55, 15.468], [2.942, 3.269, 11.776], [1.411, 0.913, 11.776], [4.217, 0.765, 11.776]], "layer": [0, 0, 0, 0, 0, 0, 0, 0, 0, 0, 0, 0, 0, 0, 0, 1, 1, 1, 1, 1, 1, 1, 1, 1, 1, 1, 1, 1, 1, 1]}, "run_times": ["r²SCAN+rVV10 relaxation of the lattice in the DFT code, 2 runs (30 atoms): 218 to 223 s each on 16 vCPUs (AMD EPYC).", "r²SCAN+rVV10 relaxation, 3 runs (15 to 30 atoms): 23 to 100 s each on 16 vCPUs (AMD EPYC).", "r²SCAN+rVV10 single points, 16 runs (30 atoms): 36 to 599 s each on 16 vCPUs (AMD EPYC, Intel Xeon).", "r²SCAN+rVV10 band edges, 4 runs (15 to 30 atoms): 7 to 20 s each on 16 vCPUs (AMD EPYC).", "r²SCAN spin–orbit band edges, 2 runs (15 to 30 atoms): 36 to 69 s each on 60 vCPUs (AMD EPYC).", "HSE06 band edges, 2 runs (15 to 30 atoms): 80 to 114 s each on 16 vCPUs (AMD EPYC)."]}